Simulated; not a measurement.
{"formula": "Na2PuZr2Se6", "space_group": "C2/m", "property": "electric field gradients and quadrupole couplings", "method": {"name": "r²SCAN+rVV10", "program": "dft", "known_error": "In our tests on 74 crystals, none a known magnet or with a U, 83 quadrupole couplings lay typically 10% from the measured ones, but small ones can be far off, and in four salts with nearly degenerate d orbitals Fe's Mössbauer splittings were mostly 1.6 to 3 times too large."}, "notes": ["The gradients are for atoms at rest. Vzz is the tensor's principal value of largest size. A coupling is the size of eQVzz/h, for the isotope's tabulated quadrupole moment Q (Stone, IAEA, INDC(NDS)-0833, 2021). A site's number counts its element's sites in the structure's order.", "Spin–orbit coupling is left out, which can move the gradients at and beside Pu. In our tests it moved some heavy elements' by next to nothing, and Bi's in Bi₂Se₃ by over half.", "The gradients are those of the magnetic state, whose order, uneven filling of the orbitals or slight distortion can give a site a gradient or an asymmetry that the structure's symmetry forbids. Where it makes a site's atoms differ, the largest is given. An NQR line leaves out the hyperfine field of that order, which would split it.", "The remaining notes are on the crystal's structure and ground state.", "A partly filled 5f shell has several states in r²SCAN, and a calculation can end in one that is up to 0.1 eV per atom above the lowest, with another gap and another ranking of the magnetic orders. In our tests, r²SCAN's volumes for metals with moments on plutonium ran from 6% too small to 10% too large.", "The ground state's moments on plutonium are the spins alone, without the orbital moments that spin–orbit coupling brings. The real moments on plutonium, and their order, may be quite different, and in many such metals they vanish.", "DFT can miss strong correlation in the 5f bands of plutonium, so the real states at the Fermi level may be quite different.", "r²SCAN+rVV10 can give a metal moments that are too large, or that the real one lacks, and can choose the wrong order."], "caution": "Some of these results are doubtful; see the notes after them.", "values": {"sites": {"Na": {"Vzz_1e21_V_per_m2": -0.17, "asymmetry": 0.55, "Vzz_axis": "at 43° to its shortest bond (to Se)", "isotope": "23Na", "quadrupole_coupling_size_MHz": 0.43, "highest_NQR_line_MHz": 0.226}, "Pu": {"Vzz_1e21_V_per_m2": null}, "Zr": {"Vzz_1e21_V_per_m2": -1.59, "asymmetry": 0.64, "isotope": "91Zr", "quadrupole_coupling_size_MHz": 6.75, "highest_NQR_line_MHz": 1.9}, "Se1": {"Vzz_1e21_V_per_m2": -4.25, "asymmetry": 0.05}, "Se2": {"Vzz_1e21_V_per_m2": -2.71, "asymmetry": 0.71}}}, "structure": {"cell": {"a": 6.787, "b": 11.996, "c": 7.27, "beta": 108.07}, "sites": [["Na", "4g", 0, 0.1602, 0], ["Pu", "2c", 0, 0, 0.5], ["Zr", "4h", 0, 0.3335, 0.5], ["Se", "4i", 0.2807, 0, 0.27], ["Se", "8j", 0.2487, 0.177, 0.7283]], "relaxed_in": "r²SCAN+rVV10", "starting_structure": "a calculated one from the Alexandria database"}, "ground_state": {"method": "r²SCAN+rVV10", "program": "dft", "energy_above_hull_meV_per_atom": 31, "magnetic_order": "antiferromagnetic", "kind_of_order_is_decided_in_this_method": false}, "notes_on_the_results": {"notes": ["In 10²¹ V/m², Vzz comes out as +18.0 (asymmetry 0.68) at Pu. That isn't given as a value, since the f shell may be partly filled, and this calculation can't be relied on for which of its orbitals are filled.", "At Zr, Se1 and Se2, a coarser mesh of k-points may change the gradient by up to a quarter, or by 0.04 × 10²¹ V/m² where it is small.", "The remaining notes are on the crystal's structure and ground state.", "The magnetic order is undecided, since the lowest states are too close to rank with confidence."]}, "run_times": {"this_property": ["r²SCAN+rVV10 single point with electric field gradients, 2 runs (22 atoms, spin-polarised): 6.1 min (180 k-points) and 9.7 min (384 k-points) on 16 vCPUs (Intel Xeon)."]}}